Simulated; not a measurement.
{"formula": "InGa3Sn3", "space_group": "P6_3/m", "property": "Mössbauer parameters", "of": {"nucleus": "119Sn"}, "method": {"name": "r²SCAN", "program": "dft", "known_error": "In our tests its isomer shifts missed 27 measured ones by 0.12 mm/s on average, and its splittings were typically a quarter off, and too large for tin(II)."}, "notes": ["The parameters are for atoms at rest. Velocities are for the γ ray of 23.87 keV. The splitting has the sign of eQVzz, for the excited level's tabulated quadrupole moment Q of −132 mb (Stone, IAEA, INDC(NDS)-0833, 2021).", "The isomer shift is against CaSnO₃ or SnO₂, from the density at the nucleus by a straight line that is fitted to the measured shifts of 27 sites. How well it ranks similar crystals hasn't been tested.", "Spin–orbit coupling is left out, which can move the gradients at and beside In and Sn. In our tests it moved some heavy elements' by next to nothing, and Bi's in Bi₂Se₃ by over half.", "Where the asymmetry is near 1, the signs and Vzz's axis say little.", "The remaining notes are on the crystal's structure and ground state.", "r²SCAN puts grey tin, the reference for Sn, about 0.1 eV per atom too far below white tin, the metal (against the real difference in Mehl et al., arXiv:2010.07168). So a metal's formation energy can be about 0.1 eV too high for each Sn atom, as our fit to measured intermetallics also finds, with a wide scatter. That changes its energy above the hull only where elemental Sn is a competing phase."], "caution": "The crystal's structure or ground state is in some doubt; see the notes after the results.", "structure": {"cell": {"a": 8.777, "c": 4.942}, "sites": [["In", "2c", "1/3", "2/3", 0.25], ["Ga", "6h", 0.0318, 0.2028, 0.25], ["Sn", "6h", 0.4328, 0.3584, 0.25]], "relaxed_in": "r²SCAN", "starting_structure": "a calculated one from the Alexandria database"}, "values": {"sites": {"Sn": {"isomer_shift_mm_per_s": 2.87, "quadrupole_splitting_mm_per_s": -0.26, "Vzz_1e21_V_per_m2": 2.78, "asymmetry": 0.97, "Vzz_axis": "at right angles to c"}}}, "ground_state": {"method": "r²SCAN", "program": "dft", "energy_above_hull_meV_per_atom": 196, "magnetic_order": "none"}, "notes_on_the_results": {"notes": ["At Sn, a coarser mesh of k-points changes the quadrupole splitting by 0.05 mm/s.", "By Löwdin's projections, Sn's valence shell holds 1.58 s and 2.22 p electrons, of which the p orbital along the axis of Vzz holds 0.71 electrons, and the two across it 0.76 each on average. These counts move charge from anions to cations, so they compare only between sites with like neighbours, and to about 0.03 electron. In our tests an imbalance of under 0.2 electron followed the gradient poorly. In a few test crystals an s electron was worth about +3.6 mm/s of shift, and a p electron −0.4.", "The remaining notes are on the crystal's structure and ground state.", "Started from a learned potential's guess instead, DFT relaxes the crystal into another form, with space group P6_3/m and 26.23 Å³ per atom, which is 51 meV per atom lower, and which the energy above the hull doesn't count."]}, "run_times": {"this_property": ["r²SCAN single point with electric field gradients, 2 runs (14 atoms): 12 s (360 k-points) and 21 s (832 k-points) on 16 vCPUs (Intel Xeon).", "r²SCAN single point (14 atoms, 324 k-points): 11 s on 16 vCPUs (Intel Xeon).", "Together these used 12 vCPU-minutes."]}}